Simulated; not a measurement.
{"formula": "CaZnAs", "space_group": "C2/m", "property": "relaxed structure and formation energy", "method": {"name": "r²SCAN", "program": "dft", "known_error": "On compounds other than oxides and halides in our tests, it missed measured formation enthalpies by 0.06 eV per atom and volumes by 1.6% on average. Its competing phases and elements may have used any of our builds. Put on one zero, their energies agreed within 0.13 meV per atom in nine of ten, but about one magnetic run in fifty ended in another state."}, "notes": ["A learned potential took the relaxation's first steps, and DFT finished it. No distortion of lower symmetry was looked for, except any that an order of spins or orbitals brings, so the crystal may be unstable against one.", "The hull is built from a list of measured and predicted phases of these elements, in the same method. Most of those were relaxed by a learned potential and then loosely by DFT, which in a few left the potential's cell as it was.", "The formation energy is relative to fcc Ca, hcp Zn and black As (not its usual form).", "Our list of phases has no other structure of this formula, so none was compared."], "caution": "Some of these results are doubtful; see the notes after them.", "structure": {"cell": {"a": 10.5, "b": 4.034, "c": 7.093, "beta": 122.91}, "sites": [["Ca", "4i", 0.0505, 0, 0.3161], ["Zn", "4i", 0.3558, 0, 0.938], ["As", "4i", 0.3092, 0, 0.2731]], "relaxed_in": "r²SCAN", "before_relaxation": {"source": "a calculated one from the Alexandria database", "space_group": "C2/m", "cell": {"a": 10.602, "b": 4.095, "c": 7.138, "beta": 123.59}, "sites": [["Ca", "4i", 0.0511, 0, 0.3143], ["Zn", "4i", 0.3549, 0, 0.9363], ["As", "4i", 0.3123, 0, 0.2768]]}}, "values": {"formation_energy_eV_per_atom": -0.859, "energy_above_hull_meV_per_atom": 121, "cohesive_energy_eV_per_atom": 3.0, "band_gap_eV": 0.12, "gap_is_direct": false, "least_direct_gap_eV": 0.74, "density_g_per_cm3": 4.75, "volume_Å3_per_atom": 21.01, "magnetic_order": "none", "dimensions_of_bonding": 3, "is_polar": false, "nearest_neighbours_Å": {"Zn–As": 2.55, "Ca–As": 2.89}, "neighbours": {"Ca": "5 As (1 at 2.89, 2 at 3.12 and 2 at 3.17 Å) and 4 Zn (2 at 3.08 and 2 at 3.20 Å) [1 more As at 3.82 Å]", "Zn": "3 As (2 at 2.55 and 1 at 2.67 Å), 1 Zn at 2.66 Å and 4 Ca (2 at 3.08 and 2 at 3.20 Å)", "As": "3 Zn (2 at 2.55 and 1 at 2.67 Å) and 5 Ca (1 at 2.89, 2 at 3.12 and 2 at 3.17 Å)"}, "shortest_distances_of_other_pairs_Å": {"Ca–Ca": 3.31}, "lowest_mixture_of_other_formulas": [{"formula": "Ca2ZnAs2", "space_group": "Cmc2_1", "share_of_atoms": 0.773, "formation_energy_eV_per_atom": -1.163, "structure_is_by_analogy": true}, {"formula": "Ca4Zn51", "space_group": "R-3", "share_of_atoms": 0.167, "formation_energy_eV_per_atom": -0.196, "structure_is_from": "the Materials Project"}, {"formula": "CaZn2As2", "space_group": "P-3m1", "share_of_atoms": 0.061, "formation_energy_eV_per_atom": -0.806, "structure_is_from": "the Materials Project"}], "energy_above_that_mixture_meV_per_atom": 121}, "notes_on_the_results": {"notes": ["With a gap as narrow as this crystal's, r²SCAN can put the wrong valley lowest, as it does in Ge.", "Through its 5 As, Ca shares a face with 1 Ca, edges with 6 Ca and 2 Zn, and corners with 4 Ca (Ca–As–Ca 138°) and 11 Zn. Through its 3 As, Zn shares edges with 2 Ca and 2 Zn, and corners with 11 Ca and 2 Zn (Zn–As–Zn 105°).", "No moments survive from a start with parallel spins.", "The band gap is indirect, from a point near k = (1, 0.17, −0.5) to the zone-boundary point k = (0, 0, 0.5). The least direct gap lies at the zone-boundary point k = (1, 0, −0.5). Here k is in the reciprocal axes of the conventional cell.", "In r²SCAN, a gap as narrow as this crystal's is often half the real one, or less."]}, "run_times": {"relaxation_and_ground_state": ["The learned potential PET-MAD, first guess at the structure, which DFT may not use (6 atoms): 8 s on 4 vCPUs (AMD EPYC).", "r²SCAN single point, 3 runs (6 atoms): from 9 s (100 k-points, spin-polarised) to 20 s (360 k-points) on 4 vCPUs (Intel Xeon), summing to 47 s.", "r²SCAN relaxation (6 atoms, 144 k-points, 7 steps): 32 s on 4 vCPUs (Intel Xeon).", "r²SCAN single point with band energies (6 atoms, 192 k-points, bands at 300 k-points): 10 s on 16 vCPUs (Intel Xeon).", "r²SCAN single point with band energies, 2 runs (6 atoms, 192 k-points): 14 s (bands at 15 k-points) and 18 s (bands at 65 k-points) on 4 vCPUs (Intel Xeon).", "Together these used 11 vCPU-minutes."]}}